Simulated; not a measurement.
{"subject": "Segregation of Mo in place of Al to the Σ3 (111)[1-10] symmetric tilt boundary of NiAl (CsCl type)", "series": ["Guests in place of Al at the Σ3 (111)[1-10] symmetric tilt boundary of NiAl (CsCl type), in which the guest changes", "Mo in place of Al at the grain boundaries of NiAl (CsCl type), in which the boundary changes"], "method": "Plane-wave PAW r²SCAN, at a cutoff of 480 eV, with no spin–orbit coupling, zero-point energy or entropy. The periodic cell has 128 sites and one guest for every 0.57 nm² of the boundary, 8.1 Å from its images. Its size is fixed, and its second boundary, whose atoms are held, is 13.6 Å away. The learned potential PET-MAD proposed forms at the boundary from 30 starts. r²SCAN relaxed 4 of those forms, mostly the likeliest to be lowest. The perfect crystal, in a cell of 128 sites, was searched likewise. Throughout, the perfect crystal included, the guest replaces one Al atom. It may prefer another sort of site, which isn't compared here. A guest beside a vacancy wasn't tried, and a large one may lie lower there. Relaxations ran to 0.015 eV/Å, looser than the program's default, on 6 k-points with a Gaussian smearing of 0.25 eV. Each energy is a single point on 35 k-points, at a smearing of 0.15 eV, with a search for lower electronic states, extrapolated to no smearing. In those the program solves a few k-points and interpolates to the rest, which isn't its default, and the search's trials take a coarser mesh. The other cells' meshes are about as dense. The other methods are such single points on r²SCAN's lowest structures, scaled to their own volume of NiAl: PBEsol (360 eV, lengths × 0.9993) and RPBE (360 eV, lengths × 1.0186). Neighbours are an element's atoms up to 1.25 times as far as its nearest. A segregation energy is a form's energy less that of the guest's lowest form in the perfect crystal, so a negative one means that the boundary binds it. Whether the guest would dissolve or precipitate isn't tested.", "known_errors": "In our tests on 6 cases in conducting compounds, twice the area moved the lowest segregation energy by 0.03 eV on average (3% of the mean size, and at most 0.05 eV), and the change in the work of separation by 0.02 eV on average (2% of the mean size, and at most 0.03 eV). Harder searches on other potentials found a form over 0.05 eV lower, in the bulk or at the boundary, in 1 of 20 random cases, and on the faces in 1 of 20. The wider cells were of NiAl, RuAl and TiN, the searches were in those, ZrN and TaN, and neither had a silicide or an antisite.", "lab_check": "Too few measurements could be compared to pass or fail our segregation energies in conducting compounds. Against the only one, a loosely measured free energy in NiAl, r²SCAN bound the guest too strongly, by 438% of the measured size.", "clean_boundary": {"method": "r²SCAN", "crystal": "CsCl type", "sigma": 3, "disorientation_deg": 60.0, "energy_J_m2": 0.834, "excess_volume_A": 0.34, "work_of_separation_J_m2": 3.69, "roomiest_hole_radius_A": 1.94, "roomiest_hole_radius_in_the_bulk_A": 1.6, "repeat_in_coincidence_cells": 1, "found_by": "A search of 665 trials on interatomic potentials, ranked by the learned PET-MAD, varied the grains' slide, the boundary's number of atoms and its repeat, at the crystal's composition. r²SCAN relaxed the lowest candidates, and this is the lowest of those that ended soundly, or the simplest that ties with it."}, "in_the_perfect_crystal": [{"form": "in place of Al", "r²SCAN": {"site_without_the_guest": {"neighbours": "8 Ni at a mean 2.48 Å and 6 Al at a mean 2.86 Å", "Voronoi_volume_A3": 11.7}, "guest_to_neighbours_A": {"Ni": [2.49, 2.5, 2.5, 2.5, 2.5, 2.5, 2.5, 2.5], "Al": [2.88, 2.88, 2.88, 2.88, 2.88, 2.88]}, "guest_Voronoi_volume_A3": 12.0, "largest_move_of_the_host_A": 0.02, "guest_Bader_charge_e": 0.45, "guest_Hirshfeld_moment_muB": 0.33}, "PBEsol": {"guest_Hirshfeld_moment_muB": 0.0}, "RPBE": {"guest_Hirshfeld_moment_muB": 0.0}}], "at_the_boundary": [{"form": "in place of Al, on the plane (the roomiest site)", "such_places_per_nm2": 7.04, "r²SCAN": {"site_without_the_guest": {"neighbours": "8 Ni at a mean 2.61 Å and 6 Al at a mean 2.93 Å", "Voronoi_volume_A3": 14.0}, "guest_to_neighbours_A": {"Ni": [2.58, 2.58, 2.58, 2.58, 2.58, 2.58, 2.61, 2.61], "Al": [2.94, 2.94, 2.94, 2.94, 2.94, 2.94]}, "guest_Voronoi_volume_A3": 13.8, "largest_move_of_the_host_A": 0.04, "guest_Bader_charge_e": 0.56, "guest_Hirshfeld_moment_muB": 0.0, "segregation_energy_eV": -0.8}, "PBEsol": {"guest_Hirshfeld_moment_muB": 0.0}, "RPBE": {"guest_Hirshfeld_moment_muB": 0.0}}, {"form": "in place of Al, 1.8 Å from the plane", "such_places_per_nm2": 14.08, "r²SCAN": {"site_without_the_guest": {"neighbours": "7 Ni at a mean 2.46 Å and 7 Al at a mean 3.01 Å", "Voronoi_volume_A3": 12.8}, "guest_to_neighbours_A": {"Ni": [2.39, 2.39, 2.39, 2.54, 2.54, 2.54, 2.62], "Al": [2.9, 2.9, 2.9, 3.01, 3.01, 3.02, 3.31]}, "guest_Voronoi_volume_A3": 13.1, "largest_move_of_the_host_A": 0.07, "guest_Bader_charge_e": 0.49, "guest_Hirshfeld_moment_muB": 0.0, "segregation_energy_eV": -0.57}}, {"form": "in place of Al, 3.5 Å from the plane (the tightest site)", "such_places_per_nm2": 14.08, "r²SCAN": {"site_without_the_guest": {"neighbours": "8 Ni at a mean 2.47 Å and 6 Al at a mean 2.88 Å", "Voronoi_volume_A3": 11.6}, "guest_to_neighbours_A": {"Ni": [2.34, 2.48, 2.48, 2.48, 2.5, 2.52, 2.52, 2.52], "Al": [2.87, 2.87, 2.87, 2.92, 2.92, 2.92]}, "guest_Voronoi_volume_A3": 11.8, "largest_move_of_the_host_A": 0.05, "guest_Bader_charge_e": 0.48, "guest_Hirshfeld_moment_muB": 0.0, "segregation_energy_eV": 0.0}}], "lowest_form": {"segregation_energy_eV": {"r²SCAN": -0.8, "PBEsol": -0.74, "RPBE": -0.64}, "agreement": "The methods agree on the sign. In r²SCAN, PBEsol and RPBE the boundary binds the guest. They span 0.16 eV, or 20% of the largest."}, "cohesion": {"method": "The cell is parted at the weakest cut that was found for the clean boundary (others may be as weak) by 13 Å of vacuum, with a dipole correction, and relaxed. The change in the work of separation is the guest's energy on the faces less that in its lowest form at the boundary (Rice and Wang's measure), so a positive one strengthens it and a negative one embrittles it. This is ideal brittle parting, with no plasticity, and it matters only as far as the guest gathers there. r²SCAN relaxed 5 of the potential's forms on the faces.", "lab_check": "Too few measurements could be compared to pass or fail our changes to cohesion in conducting compounds. r²SCAN had the right sign for 0 of 2 guests that mechanical tests find to strengthen NiAl's boundaries, or for 2 of 2 with the guest left where the cut finds it. No other compound was checked.", "doubts": ["Some of these results are doubtful; see the notes after them."], "with_the_guest_in_its_lowest_form_on_or_just_under_either_face": {"form": "in place of Al, 1.3 Å beneath the outermost plane of a face that ends in Al", "r²SCAN": {"site_without_the_guest": {"neighbours": "7 Ni at a mean 2.48 Å and 6 Al at a mean 2.86 Å", "Voronoi_volume_A3": 13.1}, "guest_to_neighbours_A": {"Ni": [2.42, 2.42, 2.42, 2.62, 2.62, 2.63, 2.63], "Al": [2.74, 2.74, 2.74, 3.02, 3.02, 3.02]}, "guest_Voronoi_volume_A3": 14.1, "largest_move_of_the_host_A": 0.11, "guest_Bader_charge_e": 0.37, "guest_Hirshfeld_moment_muB": 0.0, "change_in_work_function_eV": -0.25, "segregation_energy_eV": -0.79}, "PBEsol": {"guest_Hirshfeld_moment_muB": 0.0}, "RPBE": {"guest_Hirshfeld_moment_muB": 0.0}, "change_in_work_of_separation_eV_per_guest": {"r²SCAN": 0.02, "PBEsol": 0.03, "RPBE": -0.04}, "at_this_coverage": {"r²SCAN": {"J_m2": 0.01, "percent_of_the_clean_work": 0.2}}, "agreement": "In r²SCAN, PBEsol and RPBE the value is within 0.05 eV of zero."}, "with_the_guest_left_where_that_cut_finds_it": {"form": "in place of Al, in the outermost plane of a face that ends in Al", "r²SCAN": {"site_without_the_guest": {"neighbours": "4 Ni at a mean 2.48 Å and 3 Al at a mean 2.79 Å"}, "guest_to_neighbours_A": {"Ni": [2.54, 2.54, 2.54, 2.58], "Al": [2.86, 2.86, 2.86]}, "largest_move_of_the_host_A": 0.04, "guest_Bader_charge_e": 0.36, "guest_Hirshfeld_moment_muB": 2.4, "change_in_work_function_eV": -0.31, "segregation_energy_eV": 0.21}, "PBEsol": {"guest_Hirshfeld_moment_muB": 1.66}, "RPBE": {"guest_Hirshfeld_moment_muB": 2.14}, "change_in_work_of_separation_eV_per_guest": {"r²SCAN": 1.01, "PBEsol": 1.46, "RPBE": 1.11}, "at_this_coverage": {"r²SCAN": {"J_m2": 0.28, "percent_of_the_clean_work": 7.7}}, "agreement": "The methods agree on the sign. In r²SCAN, PBEsol and RPBE it raises the work of this parting, which isn't the easiest. They span 0.45 eV, or 31% of the largest."}, "notes_on_the_results": {"doubts": ["So its faces are metastable, and the value of a guest that disturbs them is unsure by up to about 0.7 eV."]}}, "structure": {"about": "The lowest form at the boundary, relaxed in r²SCAN, in Å, from the guest outwards. The boundary is normal to z.", "cell": [[8.1, 0.0, 0.0], [4.05, 7.015, 0.0], [0.0, 0.0, 27.127]], "atoms": "Mo 0.00 0.00 0.00; Ni 1.99 1.15 -1.18; Ni 1.99 1.15 1.18; Ni -1.99 1.15 -1.18; Ni 0.00 -2.30 1.18; Ni -1.99 1.15 1.18; Ni 0.00 -2.30 -1.18; Ni 0.00 0.00 2.61; Ni 0.00 0.00 -2.61; Al 0.00 2.34 1.77; Al 2.03 -1.17 -1.77; Al 2.03 -1.17 1.77; Al 0.00 2.34 -1.77; Al -2.03 -1.17 1.77; Al -2.03 -1.17 -1.77; Al -2.04 -3.50 0.00; Al -4.05 -0.02 0.00; Al 2.02 1.17 -3.53; Al 2.02 1.17 3.53; Al -2.02 1.17 3.53; Al 0.00 -2.34 3.53; Al 0.00 -2.34 -3.53; Al -2.02 1.17 -3.53; Ni 2.04 3.50 -2.59; Ni 4.05 0.01 -2.59; Ni 4.05 0.01 2.59; Ni 2.04 3.50 2.59; Ni -4.05 -2.34 1.19; Ni -4.05 -2.34 -1.19; Ni 0.00 2.34 4.32; Ni 2.03 -1.17 4.32; Ni 2.03 -1.17 -4.32; Ni 0.00 2.34 -4.32; Ni -2.03 -1.17 4.32; Ni -2.03 -1.17 -4.32; Al 4.05 2.34 -1.75; Al 4.05 2.34 1.75; Al 0.00 0.00 5.13; Al -0.01 0.00 -5.13; Al -4.05 -2.34 3.53; Al -4.05 -2.34 -3.53; Ni 4.05 2.34 4.28; Ni 4.05 2.34 -4.28; Ni 2.02 1.17 5.98; Ni 2.02 1.17 -5.98; Ni -0.01 -2.34 5.98; Ni -2.03 1.17 5.98; Ni -2.03 1.17 -5.98; Ni -0.01 -2.34 -5.98; Al 2.02 3.50 -5.12; Al 4.05 0.00 -5.12; Al 2.02 3.50 5.12; Al 4.05 0.00 5.12; Al -6.06 -3.50 0.00; Al 2.02 -1.17 6.79; Al -0.01 2.34 6.79; Al 2.02 -1.17 -6.79; Al -0.01 2.34 -6.79; Al -2.03 -1.17 6.79; Al -2.03 -1.17 -6.79; Ni 6.06 3.50 -2.59; Ni 6.06 3.50 2.59; Ni -4.05 -2.34 5.98; Ni -4.05 -2.34 -5.98; Ni -0.01 0.00 7.60; Ni -0.01 0.00 -7.60; Al 4.05 2.34 6.78; Al 4.05 2.34 -6.78; Ni 4.04 0.00 7.59; Ni 2.02 3.50 7.59; Ni 2.02 3.50 -7.59; Ni 4.04 0.00 -7.59; Al 6.07 3.50 -5.12; Al 6.07 3.50 5.12; Al 2.02 1.17 8.45; Al 2.02 1.17 -8.45; Al -2.03 1.17 8.45; Al -0.01 -2.34 8.45; Al -0.01 -2.34 -8.45; Al -2.03 1.17 -8.45; Ni 2.02 -1.17 9.28; Ni -0.01 2.33 9.28; Ni 2.02 -1.17 -9.28; Ni -0.01 2.33 -9.28; Ni -2.03 -1.17 9.28; Ni -2.03 -1.17 -9.28; Al -4.06 -2.34 8.45; Al -4.06 -2.34 -8.45; Al -0.01 0.00 10.04; Al -0.01 0.00 -10.04; Ni 6.07 3.50 -7.59; Ni 6.07 3.50 7.59; Ni 4.04 2.33 9.28; Ni 4.04 2.33 -9.28; Al 4.04 0.00 10.04; Al 2.02 3.50 10.04; Al 4.04 0.00 -10.04; Al 2.02 3.50 -10.04; Ni 2.02 1.16 10.98; Ni 2.02 1.16 -10.98; Ni -2.03 1.16 10.98; Ni -0.01 -2.34 10.98; Ni -2.03 1.16 -10.98; Ni -0.01 -2.34 -10.98; Ni -4.06 -2.34 10.98; Ni -4.06 -2.34 -10.98; Al 2.01 -1.17 11.80; Al -0.01 2.33 11.80; Al 2.01 -1.17 -11.80; Al -0.01 2.33 -11.80; Al -2.04 -1.17 11.80; Al -2.04 -1.17 -11.80; Al 6.07 3.50 10.04; Al 6.07 3.50 -10.04; Ni -0.01 -0.01 12.38; Ni -0.01 -0.01 -12.38; Al 4.04 2.33 11.80; Al 4.04 2.33 -11.80; Ni 2.01 3.50 12.38; Ni 4.04 -0.01 12.38; Ni 2.01 3.50 -12.38; Ni 4.04 -0.01 -12.38; Al 2.01 1.16 13.56; Al -0.01 -2.34 13.56; Al -2.04 1.16 13.56; Ni 6.06 3.50 12.38; Ni 6.06 3.50 -12.38; Al -4.06 -2.34 13.56"}, "run_times": ["relaxations with the learned potential PET-MAD, which propose the guest's sites, 3 runs (128 atoms): 44 to 51 s each on 16 vCPUs (AMD EPYC, Intel Xeon).", "r²SCAN relaxation, 15 runs (128 atoms): 86 to 586 s each on 8 vCPUs (AMD EPYC, AMD EPYC 9755, Intel Xeon).", "r²SCAN single point, with a search for lower electronic states, in the DFT code, 2 runs (128 atoms): 30 to 50 s each on one H200.", "PBEsol stresses of the perfect crystal, for its lattice, in the DFT code (2 atoms): 5 s on 16 vCPUs (AMD EPYC).", "PBEsol single point, with a search for lower electronic states, in the DFT code (128 atoms): 17 s on one H200.", "PBEsol single point, with a search for lower electronic states, in the DFT code, 4 runs (128 atoms): 56 to 229 s each on 16 vCPUs (AMD EPYC).", "RPBE stresses of the perfect crystal, for its lattice, in the DFT code (2 atoms): 7 s on 16 vCPUs (AMD EPYC).", "RPBE single point, with a search for lower electronic states, in the DFT code (128 atoms): 24 s on one H200.", "RPBE single point, with a search for lower electronic states, in the DFT code, 4 runs (128 atoms): 88 to 712 s each on 16 vCPUs (AMD EPYC, Intel Xeon).", "r²SCAN single point, with a search for lower electronic states, in the DFT code, 6 runs (128 atoms): 340 to 1,395 s each on 16 vCPUs (AMD EPYC, Intel Xeon).", "r²SCAN single point, with a search for lower electronic states, in the DFT code, in which at least one calculation stopped for want of memory (128 atoms): 1,417 s on 16 vCPUs (Intel Xeon).", "r²SCAN single point, with a search for lower electronic states, in the DFT code, 2 runs (128 atoms): 53 to 82 s each on one H100.", "r²SCAN relaxation (128 atoms): 18 s on one H100.", "PBEsol single point, with a search for lower electronic states, in the DFT code, 2 runs (128 atoms): 26 s each on one H100.", "RPBE single point, with a search for lower electronic states, in the DFT code, 2 runs (128 atoms): 27 to 32 s each on one H100."]}